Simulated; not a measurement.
{"step": "NH3* + F* → NH2* + HF*", "face": "RuAl(100)", "about": "Part of a network of reactions for the thermal atomic layer deposition of RuAl on itself. The slab was cut from the crystal at rev-vdW-DF2's lattice (a = 2.993 Å), and is 8.8 Å thick, with its lowest 57% of atoms held and Al outermost. In rev-vdW-DF2 it had the lowest surface energy of 8 endings of 5 low-index faces that aren't polar, each in its smallest cell, at chemical potentials midway between those of the film's equilibria with its two neighbouring solids. In rev-vdW-DF2's tests of this slab with Cl, CO and an adatom, a finer k-mesh than the energies' moved an energy of adsorption by up to 0.02 eV (0.9%), a wider cell (where the site was the same) by 0.02 eV (0.9%), and more held layers by 0.02 eV (1.2%), where the percentages are of those energies' mean size.", "method": "Plane-wave PAW DFT in our DFT code. rev-vdW-DF2 made the structures and vibrations, from starts that learned potentials proposed, and r²SCAN+rVV10, optB88-vdW and RPBE are single points on those structures. optB88-vdW is close kin to rev-vdW-DF2, so their agreement shows little, and RPBE has no dispersion, so it binds large fragments too weakly. A star marks what is adsorbed. Each fragment is alone in its cell on a clean face, where a film that grows is crowded and rough. Energies are electronic, with no zero-point energy unless they say so. The slab is Al48Ru36, with its lowest 48 atoms held, in a cell of 1.07 nm² by 25 Å, with a dipole correction. Its k-mesh is 2×2 shifted for structures and 3×3 for energies, which are extrapolated from a Gaussian smearing of 0.2 eV. Each energy had a search for lower electronic states. rev-vdW-DF2's also tested for a magnet, and the other methods have spin only where it found one. Wavenumbers are with the slab held still, so by the reduced mass the stretch of a bond to one of its atoms is too low, by up to about half where that atom is much the lighter. Reactants and products are each at their lowest found, and apart, from runs that aren't among those timed here. Atoms count as bonded within 1.22 times the sum of their covalent radii plus 0.1 Å, and hollows of different stacking aren't told apart.", "search": "The learned potential PET-MAD began 18 scans and 40 guesses with the bonds half made, and refined the lowest, which it also tried at 24 other places. Another learned potential climbed from 32 copies of the lowest tops. DFT tried 1 of the lowest paths, and a lower one may exist. Moves between sites and conformers are taken to be faster than the step. One calculator jumped between all these structures, which is the likely cause of any warning on its trajectory's energy.", "known_errors": ["Against 15 barriers of small molecules on Ru, Rh, Ir and NiAl, derived from measurements (three are those of functionals that match molecular beams, one of them RPBE), the mean absolute error was 0.41 eV (46% of the mean size) in rev-vdW-DF2, 0.50 (55%) in r²SCAN+rVV10, 0.35 (39%) in optB88-vdW and 0.16 (18%) in RPBE. On average rev-vdW-DF2 put the 7 from the gas 0.56 eV (77%) too low, the 5 splittings on the surface 0.29 eV (31%) too low and the 3 recombinations 0.28 eV (22%) too high. In rev-vdW-DF2, 29 differences between them of over 0.2 eV (0.87 on average) were 58% off, and 86% had the right sign. So rev-vdW-DF2 missed our pass mark (0.2 eV and 25%, with differences under 50% off and 85% right in sign). RPBE met it. Trends between faces are barely tested. No measured case had a halogen, a precursor or a large ligand, or was on Mo or a silicide.", "A random 162 steps were searched again on PET-MAD alone, about three times as hard and from another seed. In rev-vdW-DF2 its top was over 0.1 eV lower (about 14% of a typical barrier) in 24, and that much higher in 11. Only 10 of the lower ones were converged saddles that lead to the products, and those were at most 0.5 eV lower.", "As a test of the program alone, VASP made r²SCAN+rVV10 single points on the same structures for 1099 steps of smaller fragments without spin. Its barriers differed from our DFT code's by a mean 0.004 eV (0.6% of their mean size), and by at most 0.03."], "outcome": "The top is a saddle that was converged on DFT's forces, with a negative curvature along its mode. DFT relaxations from its two sides gave the structures before and after it. Those could stop at 0.05 eV/Å, so either may be a shelf and no true minimum.", "top_above_the_reactants_eV": {"rev-vdW-DF2": 1.73, "r²SCAN+rVV10": 1.85, "optB88-vdW": 1.77, "RPBE": 1.7, "range": "0.15 eV, 9% of their mean size (0.12 eV without RPBE)"}, "reaction_energy_eV": {"rev-vdW-DF2": 1.53, "r²SCAN+rVV10": 1.65, "optB88-vdW": 1.59, "RPBE": 1.53, "range": "0.12 eV, 8% of their mean size (0.12 eV without RPBE)", "signs": "agree"}, "rates": {"about": "By transition-state theory, at kT/h over the highest in free energy of the top and the two sides, with no tunnelling, diffusion or count of equivalent paths. Where two fragments meet, a constant is per site, and is to be multiplied by both coverages. The adsorbate's atoms vibrate harmonically on a rigid slab, with imaginary modes and those under 50 cm⁻¹ raised to that, which understates the entropy of what is loosely bound.", "°C": [200, 300, 400], "forward": {"rev-vdW-DF2_zero_point_change_to_the_top_eV": -0.07, "rev-vdW-DF2_prefactor_over_the_top_at_300_°C_per_s": "1.8e+12", "log10_rate_constant_per_s": {"rev-vdW-DF2": [-5.4, -2.3, -0.1], "r²SCAN+rVV10": [-6.7, -3.4, -1.1], "optB88-vdW": [-5.8, -2.7, -0.5], "RPBE": [-5.1, -2.1, 0.1], "range": [1.6, 1.3, 1.2], "range_without_RPBE": [1.3, 1.1, 1.0]}}, "backward": {"rev-vdW-DF2_zero_point_change_to_the_top_eV": 0.02, "rev-vdW-DF2_prefactor_over_the_top_at_300_°C_per_s": "2.2e+12", "log10_rate_constant_per_s": {"rev-vdW-DF2": [10.1, 10.5, 10.8], "r²SCAN+rVV10": [10.0, 10.4, 10.7], "optB88-vdW": [10.2, 10.6, 10.8], "RPBE": [10.3, 10.6, 10.9], "range": [0.3, 0.2, 0.2], "range_without_RPBE": [0.2, 0.2, 0.1]}}}, "in_rev-vdW-DF2": {"apart": {"NH3*": "N to 1 Al", "F*": "F to 1 Al", "HF*": "no bond to the slab", "NH2*": "N to 2 Al"}, "along_the_path": {"before": {"eV_against_the_top_on_the_structures_mesh": -2.14, "parting_N1–H4_Å": 1.04, "forming_H4–F5_Å": 1.78, "bonded": "N to 1 Al; F to 1 Al"}, "top": {"eV_against_the_top_on_the_structures_mesh": 0.0, "parting_N1–H4_Å": 1.74, "forming_H4–F5_Å": 0.97, "bonded": "N to 2 Al"}, "after": {"eV_against_the_top_on_the_structures_mesh": -0.05, "parting_N1–H4_Å": 2.01, "forming_H4–F5_Å": 0.95, "bonded": "N to 2 Al"}}, "at_the_top": {"bonds_to_the_slab_Å": {"N1–Al(s)": [2.01, 2.4]}, "own_bonds_Å": {"N1–H2": 1.03, "N1–H3": 1.03, "H4–F5": 0.97}, "bader_charge_e": -0.92, "bader_charges_e": {"N1": -1.47, "H2": 0.33, "H3": 0.33, "H4": 0.66, "F5": -0.77}, "work_function_eV": {"clean": 3.36, "with_it": 3.64}, "largest_move_of_a_slab_atom_Å": 0.19, "wavenumbers_cm-1": "108i 35 61 159 232 400 446 665 732 935 956 1476 3077 3258 3359", "structure_Å": "N1 0.00 0.00 1.83; H2 0.28 0.81 2.40; H3 -0.64 -0.57 2.40; H4 1.29 -0.87 2.59; F5 2.04 -1.38 2.96; Al(s) -0.92 0.61 0.15; Al(s) 1.38 -0.92 0.09"}}, "notes_on_the_results": {"doubts": ["The minimum just before the top, with the reactants side by side, lies 0.41 eV below them apart, so the barrier from there is that much higher."]}, "run_times": ["a search for a fragment's poses with the learned potential PET-MAD (88 atoms): 112 s on 16 vCPUs (AMD EPYC).", "a search for a step's saddles with the learned potential PET-MAD (89 atoms): 1,407 s on 16 vCPUs (AMD EPYC).", "rev-vdW-DF2 search for a saddle and its ends in our DFT code, with the learned potential PET-MAD choosing the steps, 2 runs (89 atoms): 524 to 667 s each on 16 vCPUs (AMD EPYC, Intel Xeon).", "rev-vdW-DF2 relaxation of a slab in our DFT code (84 atoms): 28 s on 16 vCPUs (AMD EPYC).", "rev-vdW-DF2 single point on a slab in our DFT code, with a search for lower electronic states, 3 runs (84 to 89 atoms): 19 to 215 s each on 16 vCPUs (AMD EPYC).", "r²SCAN+rVV10 single point on a slab in our DFT code, with a search for lower electronic states, 2 runs (84 to 89 atoms): 89 to 477 s each on 16 vCPUs (AMD EPYC, Intel Xeon).", "optB88-vdW single point on a slab in our DFT code, with a search for lower electronic states, 2 runs (84 to 89 atoms): 42 to 51 s each on 16 vCPUs (AMD EPYC, Intel Xeon).", "RPBE single point on a slab in our DFT code, with a search for lower electronic states, 2 runs (84 to 89 atoms): 21 to 99 s each on 16 vCPUs (AMD EPYC, Intel Xeon).", "searches for saddles and their ends with a learned potential, and not DFT (89 atoms): 10 s on one shared H100.", "rev-vdW-DF2 force constants of an adsorbate by finite differences in our DFT code (89 atoms): 324 s on 16 vCPUs (AMD EPYC)."]}